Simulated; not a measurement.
{"formula": "Bi2CdS4", "space_group": "C2/m", "property": "relaxed structure and ground state", "method": {"name": "vdW-DF-cx", "program": "VASP 6.6.1", "in_general": "The crystal is relaxed with density functional theory in VASP, a plane-wave PAW code, using vdW-DF-cx, a nonlocal van der Waals functional, with spin. DFT starts from a learned potential's guess (PET-MAD or PET-OMat) where that lies near the starting structure, and from the starting structure too where the guess goes far. A few collinear magnetic orders are tried wherever a moment survives, and the relaxation keeps the starting symmetry unless such an order lowers it. All this is at 0 K, for perfectly ordered crystals, without zero-point energy, spin–orbit coupling or a Hubbard U. VASP gives the energies, forces and stresses, and our own optimiser moves the atoms and the cell, with the stress corrected for the finite cutoff.", "caveats": ["Spin–orbit coupling, which is left out, may narrow or close this gap. In our tests on 266 insulators with bismuth, pooled over methods from PBE and r²SCAN to hybrids and G₀W₀, it took 0.45 eV off the gap in the median, and up to 1.7."]}, "structure": {"cell": {"a": 13.028, "b": 3.974, "c": 14.504, "beta": 116.57}, "sites": [["Bi", "4i", 0.2146, 0, 0.3679], ["Bi", "4i", 0.3468, 0, 0.1439], ["Cd", "2a", 0, 0, 0], ["Cd", "2c", 0, 0, 0.5], ["S", "4i", 0.0058, 0, 0.177], ["S", "4i", 0.1738, 0, 0.6835], ["S", "4i", 0.3337, 0, 0.9556], ["S", "4i", 0.3948, 0, 0.561]], "relaxed_in": "vdW-DF-cx", "starting_structure": "a calculated one from the Open Quantum Materials Database", "before_relaxation": {"space_group": "C2/m", "cell": {"a": 13.383, "b": 4.022, "c": 14.665, "beta": 116.51}, "sites": [["Bi", "4i", 0.2178, 0, 0.3686], ["Bi", "4i", 0.3482, 0, 0.1395], ["Cd", "2a", 0, 0, 0], ["Cd", "2c", 0, 0, 0.5], ["S", "4i", 0.0026, 0, 0.1753], ["S", "4i", 0.1722, 0, 0.6798], ["S", "4i", 0.332, 0, 0.9537], ["S", "4i", 0.389, 0, 0.5576]]}}, "values": {"volume_Å3_per_atom": 23.99, "density_g_per_cm3": 6.51, "formation_energy_eV_per_atom": -0.482, "band_gap_eV": 1.23, "least_direct_gap_eV": 1.37, "magnetic_order": "none"}, "notes_on_the_results": {"notes": ["Relaxed Bi₂CdS₄: space group C2/m, 14 atoms in the primitive cell, 23.99 Å³ per atom, 6.51 g/cm³", "Neighbours: Bi1 has 6 S (1 at 2.73, 2 at 2.75 and 3 at 2.89 Å) [BiS₆ octahedron, angles 86 to 97°]. Bi2 has 7 S (5 at 2.66 to 2.92 and 2 at 3.30 Å). Cd1 and Cd2 have 6 S at 2.54 to 2.79 Å [CdS₆ octahedron, uneven bonds, angles 84 to 96°]. S1 has 1 Cd at 2.54 Å and 3 Bi (2 at 2.75 and 1 at 2.89 Å). S2 has 1 Cd at 2.61 Å and 4 Bi (2 at 2.75 and 2 at 3.30 Å). S3 and S4 have 3 Bi at 2.66 to 2.92 Å and 2 Cd at 2.77 to 2.79 Å. The shortest Bi–Cd distance is 3.88 Å, Bi–Bi 3.97 Å and Cd–Cd 3.97 Å.", "Formation energy: −0.482 eV per atom, from rhombohedral Bi (space group R-3m), hcp Cd (space group P6_3/mmc) and orthorhombic S₈ (space group Fddd).", "Magnetism: no moments survive from a start with parallel spins.", "Band gap (vdW-DF-cx): 1.23 eV, indirect, from a point near k = (0, 0.31, 0) to a point near k = (0.7, 0, 0.02). The least direct gap is 1.37 eV, at a point near k = (0.7, 0, −0.05). Spin–orbit coupling, which is left out, may narrow or close this gap. In our tests on 266 insulators with bismuth, pooled over methods from PBE and r²SCAN to hybrids and G₀W₀, it took 0.45 eV off the gap in the median, and up to 1.7. Here k is in the reciprocal axes of the conventional cell."]}, "run_times": {"this_calculation": ["The learned potential PET-MAD, first guess at the structure, which DFT may not use (14 atoms): 14 s on 4 vCPUs (AMD EPYC).", "VASP, vdW-DF-cx single point, 2 runs (14 atoms): 72 s (25 k-points, spin-polarised, light settings) and 2.8 min (80 k-points) on 16 vCPUs.", "The learned potential PET-OMat, finite-difference Hessian to precondition DFT's relaxation (14 atoms): 7 s on 4 vCPUs (AMD EPYC).", "VASP, vdW-DF-cx relaxation (14 atoms, 25 k-points, 6 steps): 8.2 min on 16 vCPUs (Intel Xeon).", "VASP, vdW-DF-cx single point with band energies (14 atoms, 36 k-points, bands at 188 k-points): 6.3 min on 16 vCPUs (Intel Xeon).", "Together these used 4.9 vCPU-hours."]}}